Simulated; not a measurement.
{"formula": "CuMn(PO4)2", "space_group": "P1", "property": "relaxed structure and formation energy", "method": {"name": "r²SCAN+U (U = 1.7 eV on Mn)", "program": "dft", "known_error": "On oxides and halides with a U in our tests, it missed measured formation enthalpies by 0.03 eV per atom and volumes by 1% on average. Its competing phases and elements may have used any of our builds. Put on one zero, their energies agreed within 0.13 meV per atom in nine of ten, but about one magnetic run in fifty ended in another state."}, "notes": ["A learned potential took the relaxation's first steps, and DFT finished it. No distortion of lower symmetry was looked for, except any that an order of spins or orbitals brings, so the crystal may be unstable against one.", "The hull is built from a list of measured and predicted phases of these elements, in the same method. Most of those were relaxed by a learned potential and then loosely by DFT, which in a few left the potential's cell as it was.", "The energies of the metals with a U, and of O₂, F₂ and Cl₂, each have a shift that is fitted to measured formation enthalpies.", "A label such as Cu1 counts that element's sites, in the structure's order.", "The formation energy is relative to fcc Cu, Mn's fitted energy, black P (measured enthalpies usually start from red P or else from white P, which lies higher) and O₂'s fitted energy.", "r²SCAN binds monovalent Cu in oxides too weakly against divalent Cu and the metal, by about 0.1 eV for each Cu atom in our test against measurement. So it makes Cu₂O unstable against CuO and Cu, though the real one is stable.", "r²SCAN+U can choose the wrong magnetic order, or give one to a crystal that really has none.", "With a U, an order of the d orbitals can distort a crystal far more than it really does."], "caution": "Some of these results are doubtful; see the notes after them.", "structure": {"cell": {"a": 8.205, "b": 8.231, "c": 8.412, "alpha": 117.84, "beta": 92.12, "gamma": 118.52}, "sites": [["Cu", "1a", 0, 0, 0], ["Cu", "1a", 0.14, 0.716, 0.8534], ["Cu", "1a", 0.641, 0.7185, 0.3626], ["Mn", "1a", 0.276, 0.4275, 0.7086], ["Mn", "1a", 0.4973, 0.9983, 0.4966], ["Mn", "1a", 0.7742, 0.4213, 0.2014], ["P", "1a", 0.0977, 0.9279, 0.6056], ["P", "1a", 0.1848, 0.5061, 0.104], ["P", "1a", 0.3891, 0.2286, 0.3218], ["P", "1a", 0.5861, 0.9199, 0.8141], ["P", "1a", 0.6859, 0.4944, 0.881], ["P", "1a", 0.8853, 0.1957, 0.3852], ["O", "1a", 0.0248, 0.5335, 0.1636], ["O", "1a", 0.0513, 0.3823, 0.5815], ["O", "1a", 0.1054, 0.8987, 0.774], ["O", "1a", 0.136, 0.154, 0.674], ["O", "1a", 0.1655, 0.2959, 0.0563], ["O", "1a", 0.1919, 0.5334, 0.9305], ["O", "1a", 0.2238, 0.0342, 0.131], ["O", "1a", 0.2529, 0.901, 0.524], ["O", "1a", 0.3266, 0.3491, 0.4802], ["O", "1a", 0.3828, 0.7299, 0.7935], ["O", "1a", 0.3902, 0.6988, 0.2666], ["O", "1a", 0.4736, 0.121, 0.37], ["O", "1a", 0.5209, 0.5214, 0.8418], ["O", "1a", 0.5466, 0.4109, 0.2983], ["O", "1a", 0.5551, 0.8778, 0.6115], ["O", "1a", 0.6038, 0.1256, 0.965], ["O", "1a", 0.6472, 0.2715, 0.7273], ["O", "1a", 0.7022, 0.5291, 0.0786], ["O", "1a", 0.7257, 0.0269, 0.4246], ["O", "1a", 0.7543, 0.898, 0.8442], ["O", "1a", 0.8215, 0.3192, 0.3418], ["O", "1a", 0.8851, 0.6712, 0.8911], ["O", "1a", 0.8937, 0.7543, 0.4494], ["O", "1a", 0.9322, 0.0539, 0.2293]], "relaxed_in": "r²SCAN+U (U = 1.7 eV on Mn)", "before_relaxation": {"source": "a calculated one from the Alexandria database", "space_group": "R3", "cell": {"a": 8.516, "c": 20.733}, "sites": [["Cu", "3a", 0, 0, 0], ["Cu", "3a", 0, 0, 0.1416], ["Cu", "3a", 0, 0, 0.499], ["Mn", "3a", 0, 0, 0.3567], ["Mn", "3a", 0, 0, 0.6401], ["Mn", "3a", 0, 0, 0.8567], ["P", "9b", 0.0002, 0.7102, 0.7476], ["P", "9b", 0.0429, 0.3752, 0.915], ["O", "9b", 0.0038, 0.2042, 0.1853], ["O", "9b", 0.0211, 0.181, 0.922], ["O", "9b", 0.0264, 0.8419, 0.4206], ["O", "9b", 0.1396, 0.6684, 0.477], ["O", "9b", 0.1425, 0.4704, 0.9771], ["O", "9b", 0.1441, 0.6708, 0.3526], ["O", "9b", 0.1698, 0.4868, 0.2444], ["O", "9b", 0.1698, 0.6889, 0.7403]]}}, "values": {"formation_energy_eV_per_atom": -1.977, "energy_above_hull_meV_per_atom": 66, "band_gap_eV": 0.0, "states_at_fermi_level_per_eV_per_atom": 0.13, "unenhanced_sommerfeld_coefficient_mJ_per_K2_per_mol_of_atoms": 0.31, "density_g_per_cm3": 3.69, "volume_Å3_per_atom": 11.55, "magnetic_order": "ferrimagnetic", "kind_of_order_is_decided_in_this_method": false, "net_moment_μB_per_formula_unit": 0.0, "dimensions_of_bonding": 3, "is_polar": true, "nearest_neighbours_Å": {"P–O": 1.5, "Mn–O": 1.83, "Cu–O": 1.91}, "neighbours": {"Cu1": "6 O at 1.91 to 2.09 Å [CuO₆ octahedron, angles 75 to 102°]", "Cu2 and Cu3": "6 O at 2.01 to 2.40 Å", "Mn1 and Mn2": "6 O at 1.83 to 1.99 Å [MnO₆ octahedron, angles 77 to 100°]", "Mn3": "6 O at 1.86 to 2.18 Å [MnO₆ octahedron, uneven bonds, angles 73 to 103°]", "P1, P2, P3, P4, P5 and P6": "4 O at 1.50 to 1.58 Å", "O1, O4, O8, O9, O12, O13, O16, O17 and O21": "1 P at 1.50 to 1.53 Å and 1 Mn at 1.83 to 1.96 Å (P–O–Mn 147 to 156°)", "O2, O6, O11 and O15": "1 P at 1.55 to 1.58 Å, 1 Mn at 1.86 to 1.99 Å and 1 Cu at 2.08 to 2.32 Å", "O3 and O22": "1 P at 1.55 Å and 2 Cu at 2.01 to 2.09 Å", "O5, O20 and O24": "1 P at 1.50 to 1.51 Å and 1 Cu at 1.91 to 1.93 Å (P–O–Cu 145 to 151°)", "O7": "1 P at 1.53 Å and 2 Cu at 1.93 and 2.29 Å", "O10, O14 and O19": "1 P at 1.55 to 1.58 Å, 1 Mn at 1.92 to 2.05 Å and 1 Cu at 2.03 to 2.06 Å", "O18": "1 P at 1.54 Å, 1 Mn at 1.87 Å (P–O–Mn 135°) and 1 Cu at 2.40 Å", "O23": "1 P at 1.54 Å, 1 Cu at 2.01 Å and 1 Mn at 2.18 Å"}, "shortest_distances_of_other_pairs_Å": {"Cu–Mn": 2.87, "Cu–Cu": 2.88}, "lowest_mixture_of_other_formulas": [{"formula": "MnPO4", "space_group": "P2_1/c", "share_of_atoms": 0.5, "formation_energy_eV_per_atom": -2.34, "structure_is_by_analogy": true}, {"formula": "Cu2P2O7", "space_group": "C2/c", "share_of_atoms": 0.458, "formation_energy_eV_per_atom": -1.905, "structure_is_from": "the Materials Project"}, {"formula": "O2", "share_of_atoms": 0.042}], "energy_above_that_mixture_meV_per_atom": 66}, "notes_on_the_results": {"notes": ["The states at the Fermi level are averaged over about 0.1 eV. Its bands overlap so little that this average may be what gives it most of them, so they and the Sommerfeld coefficient are only rough.", "The crystal's relaxation began in space group R3 with 36 atoms in the primitive cell, and didn't keep that symmetry.", "Through its 6 O, Cu1 shares a face with 1 Cu, and corners with 6 P. Through its 6 O, Cu2 shares faces with 1 Cu and 1 Mn, and corners with 6 P. Through its 6 O, Cu3 shares faces with 2 Mn, and corners with 6 P. Through its 6 O, each Mn shares a face with 1 Cu, and corners with 6 P. Through its 4 O, each P shares corners with 3 Cu and 3 Mn.", "Another structure of this formula, one from the Materials Project in space group P2_1/m, lies 19 meV per atom below the crystal. That structure has a formation energy of −1.995 eV per atom and 10.8 Å³ per atom, and is listed with 24 atoms in its primitive cell. On its own mesh of k-points, that structure's gap is 0.1 eV in r²SCAN+U (a full calculation may find another magnetic order, and a gap that differs by about 1 eV).", "The magnetic order is undecided, since the lowest states are too close to rank with confidence.", "The starting structure's symmetry leaves electrons in a partly filled degenerate level, so strains that split it were tried too, and led to this state.", "Occupations of the d shells' natural orbitals, out of 1 for each spin, with U = 1.7 eV on Mn: Mn3, majority 0.99 × 3, 0.93, 0.39 and minority 0.23, 0.16, 0.09, 0.08, 0.06; Mn2, majority 0.99 × 3, 0.45 × 2 and minority 0.30, 0.28, 0.16, 0.15, 0.12; Mn1, majority 0.99 × 3, 0.47, 0.45 and minority 0.30, 0.28, 0.15, 0.14, 0.11.", "The electrons with a U may settle in several states, and this is the lowest that a search found in this cell. The orbitals with a U have less symmetry than the starting structure, and the atoms were free to follow.", "Any gap is under 0.05 eV, as the valence and conduction bands touch or nearly do.", "The crystal comes out as a metal with its U, which suits insulators: a U favours moments, and an order of charges or orbitals that would open a gap can be missed."]}, "run_times": {"relaxation_and_ground_state": ["The learned potential PET-OMat, first guess at the structure, which DFT may not use (36 atoms): 21 s on 4 vCPUs (AMD EPYC).", "r²SCAN+U single point, 31 runs: from 24 s (36 atoms, 4×4×4 k-mesh, light settings) to 2.5 min (36 atoms, 6×6×6 k-mesh, spin-polarised) on 16 vCPUs, summing to 34 min.", "r²SCAN+U search for the lowest filling of the orbitals, 3 runs (36 atoms, spin-polarised, light settings): from 92 s to 11 min (both of those: 8 k-points) on 4 vCPUs (Intel Xeon), summing to 16 min.", "r²SCAN+U single point, 138 runs (spin-polarised): from 12 s (36 atoms, 4×4×4 k-mesh, light settings) to 8.9 min (72 atoms, 108 k-points) on 16 vCPUs, summing to 2.7 h.", "r²SCAN+U relaxation (36 atoms, 98 k-points, spin-polarised, 12 steps): 12 min on 16 vCPUs (AMD EPYC).", "r²SCAN+U relaxation, 15 runs (spin-polarised): from 40 s (36 atoms, 98 k-points, 6 steps) to 20 min (72 atoms, 60 k-points, 26 steps) on 16 vCPUs, summing to 1.9 h.", "r²SCAN+U relaxation, unconverged (36 atoms, 5×5×5 k-mesh, spin-polarised, 33 steps): 9.2 min on 16 vCPUs (AMD EPYC).", "r²SCAN+U single point with band energies, 3 runs (36 atoms, 6×6×6 k-mesh, spin-polarised): from 2.6 min (bands at 21 k-points) to 5.5 min (bands at 36 k-points) on 16 vCPUs, summing to 12 min.", "Together these used 93 vCPU-hours."]}}